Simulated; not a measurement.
{"formula": "Ta2BS", "space_group": "P6_3/mmc", "property": "plasma frequency and Fermi velocity", "method": {"name": "r²SCAN", "program": "The DFT code and BoltzTraP2 26.3.1", "known_error": "In our tests on 28 metals, its plasma frequencies missed the measured ones by 13% in the median and were mostly too high, most of all in the magnets Fe and FeSn, at 1.7 and 2.6 times the measured."}, "notes": ["BoltzTraP2 interpolated the bands from 375 irreducible k-points. The sums over the Fermi surface are at 300 K, without spin–orbit coupling. The plasma frequency is Drude's, unscreened. All electrons are taken to have one mean free path λ, which isn't calculated. Correlations that make electrons heavier are left out."], "structure": {"cell": {"a": 3.358, "c": 11.492}, "sites": [["Ta", "4f", "1/3", "2/3", 0.5986], ["B", "2a", 0, 0, 0], ["S", "2c", "1/3", "2/3", 0.25]], "relaxed_in": "r²SCAN", "starting_structure": "a calculated one from the Open Quantum Materials Database"}, "values": {"plasma_frequency_eV": 5.31, "rms_fermi_velocity_1e5_m_per_s": 7.32, "resistivity_times_mean_free_path_1e-16_ohm_m2": 13.0, "lowest_plasma_frequency_eV": 4.5, "highest_plasma_frequency_eV": 5.67, "resistivity_times_mean_free_path_along_best_axis_1e-16_ohm_m2": 11.4, "resistivity_times_mean_free_path_along_worst_axis_1e-16_ohm_m2": 18.3}, "ground_state": {"method": "r²SCAN", "program": "dft", "energy_above_hull_meV_per_atom": 20, "magnetic_order": "none"}, "notes_on_the_results": {"notes": ["The plasma frequency is 5.67 eV in the ab plane and 4.50 along c, with a root mean square of 5.31. On their own k-mesh, these sums have 0.28 states per eV and atom at the Fermi level.", "The resistivity times λ is 11.4 × 10⁻¹⁶ Ω m² in the ab plane and 18.3 along c, with a harmonic mean of 13.0."]}, "run_times": {"this_property": ["r²SCAN single point with band energies, 2 runs (8 atoms, 576 k-points): 16 s (bands at 72 k-points) and 16 s (bands at 176 k-points) on 4 vCPUs (AMD EPYC).", "r²SCAN single point with band energies, 3 runs (8 atoms, 576 k-points): from 8 s to 9 s (both of those: bands at 320 k-points) on 16 vCPUs (AMD EPYC), summing to 26 s.", "BoltzTraP2, band interpolation and Boltzmann transport, 3 runs (8 atoms): from 9 s (6 bands, 375 irreducible k-points) to 10 s (6 bands, 176 irreducible k-points) on 4 vCPUs, summing to 29 s.", "Together these used 11 vCPU-minutes."]}}